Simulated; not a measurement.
{"reaction": "[Ge(OH)₅]⁻ + C₆H₆O₃ ⇌ [Ge(C₆H₅O₃)(OH)₄]⁻ + H₂O", "what": "Exchange of hydroxide, oxide or water for C₆H₆O₃, to give Ge(IV) with 1 × maltolate, at a net charge of −1", "ligand": {"name": "maltolate", "as_a_neutral_molecule": "C₆H₆O₃", "SMILES_without_its_movable_protons,_and_with_its_donors_numbered": "Cc1occc(=[O:1])c1[O-:2]"}, "about": "An equilibrium in water at 25 °C and infinite dilution, of the sort that decides what wet etches, cleans and polishes dissolve and keep in solution. A complex here has one central atom, and is given in its lowest form found, with whatever number of bound waters that has. Ions and ligands are crossed to fill series, so many of these species would really precipitate, polymerise or react further, or form too slowly to be seen, and none of that is considered.", "series": ["Exchange of hydroxide, oxide or water for C₆H₆O₃, to give M(IV) with 1 × maltolate, at a net charge of −1", "Exchange of hydroxide, oxide or water for L, with a charge of 0, to give Ge(IV) with 1 × L, at a net charge of −1", "Exchange of hydroxide, oxide or water for C₆H₆O₃, to give Ge(IV) with n × maltolate, at a net charge of −1", "Exchange of hydroxide, oxide or water for C₆H₆O₃, to give Ge(IV) with 1 × maltolate, at a net charge of q"], "method": {"solvent": "There are two models of the water, both inside a continuum. The fuller one gives each solute 12 explicit outer waters, beyond any that are bound to its centre. The other has no outer waters. The continuum has no hydrogen bonds, and hydrates small or highly charged ions too weakly, so without outer waters a reaction that neutralises charge is often too favourable by many powers of ten.", "structures": "The learned potential OrbMol-v2, with a cheap continuum and corrections from DFT, searched the number of bound waters, the donors, the protons' places, the shape and the conformation. The lowest forms were then relaxed in B3LYP-D4 by PySCF, in C-PCM water with SMD's radii, with def2-SVP on H to F, def2-TZVP on heavier atoms (less the main groups' f functions), and diffuse functions on N, chalcogens and halogens. They were ranked by their free energy in ωB97M-V, the main method, less 8 kJ/mol for each bound water, which is our estimate of its gain from outer waters. The lowest was given outer waters, as were any close second and any likely form with one or two more bound waters, which may last only among outer ones. The lowest of those was then taken, by that method and the potential's vibrations, or by DFT's own where those were in doubt. It's used in every method. The model with no outer waters uses the form from which that cluster was begun, which needn't be its own lowest. Except under its clusters, a species is described below as it is with no outer waters.", "outer_waters": "The learned potential searched about 250 arrangements of the outer waters on that form, and B3LYP-D4 relaxed the whole of the likeliest cluster in which the solute keeps its protons and ligands. Its vibrations are from one-sided differences of DFT's forces, less the potential's estimate of their anharmonic error. A solute X has the chemical potential of X(H₂O)₁₂, less that of (H₂O)₁₂ at a twelfth of the liquid's concentration. One minimum so stands for the liquid's many arrangements. Bound waters may come off as it relaxes, which leaves more than 12 outer ones, and those further ones are subtracted at water's own chemical potential. The solute's conformation isn't searched again among the waters, so it may keep an inner hydrogen bond that they would really open. A free ligand, or an ion with only water's ligands, usually has the mean of two or three independent searches. Any CCSD(T) value with outer waters is ωB97M-V's, plus what CCSD(T) changes in the reaction without them, in which each proton is for this counted as H₃O⁺ less H₂O. There is none if a species has another form among the waters.", "free_energies": "All methods share the terms for nuclear motion: a rigid rotor with B3LYP-D4's unscaled harmonic vibrations, from differences of its forces, with Grimme's free-rotor entropy for modes under about 100 cm⁻¹. Small imaginary wavenumbers, which waters' nearly free turns often give, count as real. The terms include the spin's multiplicity and the symmetry number, which for a complex and its clusters is that of its donors on the nearest ideal polyhedron, halved if it's chiral and its ligand isn't. A linear complex has the whole molecule's, if that is larger. Other forms, conformers and orbital degeneracy aren't counted. Solutes are at 1 mol/L, and water is the pure liquid.", "energies": "Final energies are single points by PySCF, in the def2-TZVPD basis with density fitting, in SMD's continuum of water at 25 °C, with SMD18's radii for Br and I and at least 2 Å for each metal. Elements past Kr have def2's scalar-relativistic core potentials, and there is no other relativity, no spin–orbit coupling and no counterpoise correction. The second continuum is C-PCM, with 1.2 times the van der Waals radii (1.32 Å for H, and at least 2.4 Å for metals) and no surface tensions. The values in a vacuum are on the same structures. There most ions with two or more negative charges don't bind their last electrons, which only the basis holds in. CCSD(T) is a composite estimate of its basis limit in a vacuum, with ωB97M-V's solvation energy added: Hartree–Fock in quadruple zeta, MP2's correlation extrapolated from triple and quadruple zeta (both by PySCF), and Psi4's DLPNO-CCSD(T) less its local MP2 in triple zeta, with its normal cut-offs, but for a tight one on pairs and looser ones on triples. The bases are jun-cc-pV(n+d)Z for H, B to F and Al to Cl, cc-pwCVnZ for the d block, and aug-cc-pwCVnZ less its highest diffuse shell for the heavier p block, with core potentials from Cu on. The d block's outer cores and the heavier p block's d shells are correlated, and other cores are frozen. On 14 small reactions of ours, the local approximation was 0.014 eV (0.6% of their mean size) from canonical CCSD(T) on average, and at most 0.04 eV (3%), and bound every complex a little too weakly.", "water": "With outer waters, a water molecule's chemical potential is the step from (H₂O)₁₂ to (H₂O)₁₃, by the means of about 16 searches of each. Without them, it's that of one molecule in the continuum, at 55.34 mol/L.", "properties": "Charges, spins and Wiberg's bond orders are of ωB97M-V's orbitals in SMD, in intrinsic atomic orbitals that are built on the free atoms' Hartree–Fock orbitals. The frontier levels are that calculation's too, where the lowest empty one is often a diffuse state, and the dipole is about the centre of mass.", "tests": "Of 464 species that were searched again with twice the starts, 13 came out over 14 kJ/mol lower with outer waters, which is 2.5 powers of ten in a constant, and 13 as much higher. The largest fall was 25 kJ/mol. Of 925 searches of outer waters on ions that had several, 1 ended over 25 kJ/mol above their middle one, or the lower of two. Such a stray is left out, but wouldn't be noticed in a complex with a ligand, which nearly always has only one. In 189 reactions with no outer waters, ωB97M-V/def2-QZVPPD was 2.9 kJ/mol from the main method on average (4.2% of their free energies' mean size). In 189 reactions with no outer waters, ωB97M-V by Psi4 was 0.9 kJ/mol from the main method on average (1.3% of their free energies' mean size).", "runs": "The runs below include those on rival forms, whose warnings needn't apply to the forms that are used."}, "results": [{"model": "with 12 outer waters", "equation": "[Ge(OH)₅]⁻ + C₆H₆O₃ ⇌ [Ge(C₆H₅O₃)(OH)₄]⁻ + H₂O", "known_error": "We found too few measured constants of this sort to check it. As a rough guide, this is the check of our binding constants. Against 553 binding constants that were measured, or follow from measured constants, ωB97M-V's values with 12 outer waters were 2.5 powers of ten off on average (50% of their mean size), with a mean error of +1.8.", "scatter": "Independent searches of one solute's outer waters scatter by about 6 kJ/mol, which here is a standard deviation of about 1.3 in the value.", "log₁₀ K of exchange": {"ωB97M-V": 8.9, "PBE0-D3(BJ)": 8.2, "r²SCAN-D4": 9.2, "CCSD(T)": 7.6}, "agreement": "The 4 methods agree in sign, and span 1.6, or 18% of ωB97M-V's value. They share the structures and the model of the water, whose errors aren't in that spread."}, {"model": "with no outer waters", "equation": "[Ge(OH)₅]⁻ + C₆H₆O₃ ⇌ [Ge(C₆H₅O₃)(OH)₄]⁻ + H₂O", "known_error": "We found too few measured constants of this sort to check it. As a rough guide, this is the check of our binding constants. Against 553 binding constants that were measured, or follow from measured constants, ωB97M-V's values with no outer waters were 9.3 powers of ten off on average (185% of their mean size), with a mean error of +9.3.", "log₁₀ K of exchange": {"ωB97M-V": 2.7, "PBE0-D3(BJ)": 2.2, "r²SCAN-D4": 3.6, "LC-ωPBE-D3(BJ)": 1.9, "CCSD(T)": 1.4}, "agreement": "The 5 methods agree in sign, and span 2.2, or 81% of ωB97M-V's value. They share the structures and the model of the water, whose errors aren't in that spread.", "in_another_continuum": {"ωB97M-V in C-PCM": 1.6}}], "free_energy's_parts_kJ_per_mol": {"ωB97M-V energy in a vacuum": 12.6, "ωB97M-V SMD solvation": -43.0, "B3LYP-D4 nuclear motion, with spin and symmetry": 15.2, "total with no outer waters": -15.2, "ωB97M-V change to the model with outer waters": -35.4, "total with 12 outer waters": -50.5}, "species": [{"species": "[Ge(OH)₅]⁻", "spin": "singlet", "coordination_number": 5, "shape": "trigonal bipyramidal", "bonds_to_the_centre": [{"donor": "OH", "B3LYP-D4_lengths_Å": [1.829, 1.829, 1.833, 1.875, 1.911], "ωB97M-V_bond_orders": [0.68, 0.67, 0.67, 0.6, 0.57]}], "ωB97M-V_charges_e": {"Ge": 1.7, "OH, on average": -0.54}, "most_positive_proton": {"on": "O", "ωB97M-V_charge_e": 0.395, "B3LYP-D4_bond_length_Å": 0.97}, "ωB97M-V_levels_eV": {"highest filled": -10.426, "lowest empty": 0.683}, "ωB97M-V_dipole_D": 5.75, "ωB97M-V_SMD_solvation_energy_kJ_per_mol": -310.9, "CCSD_T1_diagnostic": 0.0137, "B3LYP-D4_zero_point_energy_kJ_per_mol": 178.2, "B3LYP-D4_symmetric_stretch_of_the_bonds_to_the_centre_cm⁻¹": 607, "symmetry_number": 6, "searched": {"relaxations by the learned potential": 264, "constitutions ranked by DFT": 7, "forms that DFT began to relax": 7}, "other_forms": [{"form": "[GeO(OH)₃]⁻", "spin": "singlet", "shape": "tetrahedral", "donors": {"OH": 3, "O": 1}, "free_energy_above_it_with_no_outer_waters_kJ_per_mol": {"ωB97M-V": 12.7, "PBE0-D3(BJ)": 8.2, "r²SCAN-D4": 15.8, "LC-ωPBE-D3(BJ)": 8.3}}], "its_clusters_with_outer_waters": [{"hydrogen_bonds_given_to_the_outer_waters": 5, "hydrogen_bonds_taken_from_them": 7, "ωB97M-V_charge_on_them_e": -0.33, "B3LYP-D4_bonds_to_the_centre_Å": {"OH": [1.814, 1.826, 1.83, 1.887, 1.918]}, "ωB97M-V_chemical_potential_less_that_with_no_outer_waters_kJ_per_mol": -2.9}, {"hydrogen_bonds_given_to_the_outer_waters": 3, "hydrogen_bonds_taken_from_them": 6, "ωB97M-V_charge_on_them_e": -0.33, "B3LYP-D4_bonds_to_the_centre_Å": {"OH": [1.812, 1.829, 1.837, 1.879, 1.902]}, "ωB97M-V_chemical_potential_less_that_with_no_outer_waters_kJ_per_mol": -7.5}, {"hydrogen_bonds_given_to_the_outer_waters": 5, "hydrogen_bonds_taken_from_them": 6, "ωB97M-V_charge_on_them_e": -0.28, "B3LYP-D4_bonds_to_the_centre_Å": {"OH": [1.824, 1.827, 1.827, 1.871, 1.932]}, "ωB97M-V_chemical_potential_less_that_with_no_outer_waters_kJ_per_mol": 8.0}]}, {"species": "C₆H₆O₃", "spin": "singlet", "the_ligands'_movable_protons_are_on": {"phenolic O": 1}, "most_positive_proton": {"on": "O", "ωB97M-V_charge_e": 0.414, "B3LYP-D4_bond_length_Å": 0.978}, "ωB97M-V_most_negative_donor's_charge_e": -0.65, "ωB97M-V_levels_eV": {"highest filled": -8.84, "lowest empty": 0.68}, "ωB97M-V_dipole_D": 6.13, "ωB97M-V_SMD_solvation_energy_kJ_per_mol": -30.5, "CCSD_T1_diagnostic": 0.0155, "B3LYP-D4_zero_point_energy_kJ_per_mol": 293.5, "symmetry_number": 1, "searched": {"relaxations by the learned potential": 132, "constitutions ranked by DFT": 2, "forms that DFT began to relax": 2}, "its_clusters_with_outer_waters": [{"hydrogen_bonds_given_to_the_outer_waters": 1, "hydrogen_bonds_taken_from_them": 3, "ωB97M-V_charge_on_them_e": -0.08, "ωB97M-V_chemical_potential_less_that_with_no_outer_waters_kJ_per_mol": 12.6}, {"hydrogen_bonds_given_to_the_outer_waters": 1, "hydrogen_bonds_taken_from_them": 4, "ωB97M-V_charge_on_them_e": -0.12, "ωB97M-V_chemical_potential_less_that_with_no_outer_waters_kJ_per_mol": 14.4}, {"hydrogen_bonds_given_to_the_outer_waters": 1, "hydrogen_bonds_taken_from_them": 3, "ωB97M-V_charge_on_them_e": -0.07, "ωB97M-V_chemical_potential_less_that_with_no_outer_waters_kJ_per_mol": 21.1}]}, {"species": "[Ge(C₆H₅O₃)(OH)₄]⁻", "spin": "singlet", "coordination_number": 6, "shape": "octahedral", "opposite_each_other": ["OH and OH", "OH and carbonyl O of C₆H₅O₃", "OH and phenolic O of C₆H₅O₃"], "bonds_to_the_centre": [{"donor": "phenolic O of C₆H₅O₃", "B3LYP-D4_lengths_Å": [1.993], "ωB97M-V_bond_orders": [0.45]}, {"donor": "carbonyl O of C₆H₅O₃", "B3LYP-D4_lengths_Å": [2.136], "ωB97M-V_bond_orders": [0.32]}, {"donor": "OH", "B3LYP-D4_lengths_Å": [1.855, 1.861, 1.869, 1.886], "ωB97M-V_bond_orders": [0.62, 0.61, 0.61, 0.6]}], "ωB97M-V_charges_e": {"Ge": 1.65, "C₆H₅O₃": -0.42, "OH, on average": -0.56}, "most_positive_proton": {"on": "O", "ωB97M-V_charge_e": 0.385, "B3LYP-D4_bond_length_Å": 0.968}, "ωB97M-V_levels_eV": {"highest filled": -8.396, "lowest empty": 0.539}, "ωB97M-V_dipole_D": 19.28, "ωB97M-V_SMD_solvation_energy_kJ_per_mol": -353.5, "CCSD_T1_diagnostic": 0.0159, "B3LYP-D4_zero_point_energy_kJ_per_mol": 409.6, "symmetry_number": 1, "searched": {"relaxations by the learned potential": 176, "constitutions ranked by DFT": 15, "forms that DFT began to relax": 9}, "other_forms": [{"form": "[Ge(C₆H₅O₃)(OH)₄]⁻", "spin": "singlet", "shape": "trigonal bipyramidal", "donors": {"phenolic O of C₆H₅O₃": 1, "OH": 4}, "free_energy_above_it_with_no_outer_waters_kJ_per_mol": {"ωB97M-V": 8.0, "PBE0-D3(BJ)": 5.2, "r²SCAN-D4": 11.8, "LC-ωPBE-D3(BJ)": 5.2}}], "B3LYP-D4_harmonic_wavenumbers_cm⁻¹": "41 62 78 128 165 182 190 193 218 231 250 254 261 262 269 292 304 313 344 351 477 508 520 537 543 553 558 564 590 621 736 762 839 860 862 888 893 917 937 963 1033 1071 1107 1217 1280 1304 1370 1407 1416 1421 1497 1551 1612 1651 3032 3102 3166 3227 3249 3806 3808 3816 3817", "B3LYP-D4_atoms_Å": "Ge 0.000 0.000 0.000; C -4.542 0.954 1.824; C -3.204 0.971 2.471; O -3.236 1.308 3.786; C -2.132 1.373 4.531; C -0.896 1.106 4.024; C -0.785 0.745 2.653; O 0.309 0.471 2.060; C -2.000 0.684 1.866; O -1.870 0.347 0.595; H -5.199 0.215 2.314; H -5.025 1.941 1.911; H -4.446 0.695 0.763; H -2.341 1.659 5.563; H -0.014 1.170 4.661; O 0.235 1.821 -0.347; O -0.582 -0.330 -1.737; O 1.834 -0.212 -0.173; O -0.168 -1.796 0.552; H -0.627 2.259 -0.327; H -0.774 -1.275 -1.824; H 2.065 -1.130 0.029; H -1.088 -1.971 0.794", "forms_compared_with_outer_waters": {"about": "Each is from its own search, and as DFT left it. Their free energies are by ωB97M-V and the learned potential's vibrations, and are unsure by about 10 kJ/mol. ", "forms": [{"form": "[Ge(C₆H₅O₃)(OH)₄]⁻", "spin": "singlet", "shape": "octahedral", "donors": {"carbonyl O of C₆H₅O₃": 1, "phenolic O of C₆H₅O₃": 1, "OH": 4}, "free_energy_kJ_per_mol": 0}, {"form": "[Ge(C₆H₅O₃)(OH)₄]⁻", "spin": "singlet", "shape": "trigonal bipyramidal", "donors": {"phenolic O of C₆H₅O₃": 1, "OH": 4}, "free_energy_kJ_per_mol": 23}]}, "its_clusters_with_outer_waters": [{"hydrogen_bonds_given_to_the_outer_waters": 1, "hydrogen_bonds_taken_from_them": 8, "ωB97M-V_charge_on_them_e": -0.54, "B3LYP-D4_bonds_to_the_centre_Å": {"phenolic O of C₆H₅O₃": [1.966], "carbonyl O of C₆H₅O₃": [2.059], "OH": [1.865, 1.873, 1.878, 1.89]}, "ωB97M-V_chemical_potential_less_that_with_no_outer_waters_kJ_per_mol": -29.2}], "the_first_cluster's_B3LYP-D4_atoms_Å": "Ge 0.000 0.000 0.000; C -4.538 0.345 1.904; C -3.210 0.710 2.459; O -3.255 1.330 3.663; C -2.156 1.731 4.303; C -0.906 1.552 3.788; C -0.786 0.914 2.527; O 0.315 0.706 1.908; C -1.989 0.470 1.873; O -1.827 -0.144 0.710; H -4.941 -0.548 2.412; H -5.251 1.170 2.050; H -4.448 0.123 0.834; H -2.380 2.211 5.256; H -0.028 1.899 4.333; O -0.426 1.787 -0.442; O -0.601 -0.586 -1.674; O 1.792 0.342 -0.389; O 0.427 -1.723 0.615; H 0.040 2.042 -1.252; H -0.283 -1.482 -1.858; H 2.340 -0.464 -0.322; H -0.351 -2.298 0.634; O 0.249 3.790 1.240; H -0.068 3.069 0.634; H 0.122 4.610 0.739; O 2.785 2.660 0.741; H 1.959 3.119 1.015; H 2.464 1.797 0.380; O 2.327 1.620 -2.768; H 2.661 2.494 -2.466; H 2.146 1.130 -1.927; O -2.984 -2.680 0.639; H -3.697 -2.565 -0.028; H -2.571 -1.791 0.678; O -0.238 1.259 -3.704; H -0.439 0.567 -3.030; H 0.689 1.512 -3.478; O -4.880 -2.076 -1.344; H -5.663 -1.661 -0.951; H -4.330 -1.320 -1.684; O -3.247 -0.127 -2.279; H -3.326 0.750 -1.841; H -2.315 -0.384 -2.074; O 2.916 -2.362 -0.111; H 3.450 -2.462 0.692; H 1.978 -2.302 0.209; O -1.990 3.341 -3.478; H -1.350 2.588 -3.586; H -2.566 3.294 -4.255; O 3.345 3.959 -1.596; H 3.165 3.551 -0.709; H 2.747 4.720 -1.648; O -2.972 2.392 -1.054; H -2.061 2.119 -0.759; H -2.786 2.846 -1.908; O -3.690 3.963 1.094; H -4.191 3.377 1.681; H -3.465 3.401 0.313"}], "run_times": ["a search by a learned potential (OrbMol-v2, with a cheap continuum), with single points by B3LYP-D4 in C-PCM water in PySCF, 3 runs (3 to 15 atoms): 18 to 154 s each on 8 vCPUs (AMD EPYC, Intel Xeon).", "relaxation of the likeliest forms by B3LYP-D4 in C-PCM water, in PySCF, 3 runs (3 to 15 atoms): 17 to 216 s each on 4 vCPUs (AMD EPYC, Intel Xeon).", "a search by a learned potential (OrbMol-v2, with a cheap continuum), with single points and forces by B3LYP-D4 in C-PCM water in PySCF, 2 runs (14 to 26 atoms): 85 to 864 s each on 8 vCPUs (AMD EPYC, Intel Xeon).", "relaxation of the likeliest forms by B3LYP-D4 in C-PCM water, in PySCF, 2 runs (14 to 26 atoms): 85 to 706 s each on 8 vCPUs (AMD EPYC, Intel Xeon).", "vibrations by B3LYP-D4 in C-PCM water, in PySCF, 3 runs (3 to 11 atoms): 5 to 200 s each on 4 vCPUs (AMD EPYC).", "def2-TZVPD single points in PySCF, in four functionals in SMD water, and in ωB97M-V also in C-PCM and a vacuum, 6 runs (3 to 15 atoms): 11 to 210 s each on 4 vCPUs (AMD EPYC, Intel Xeon).", "a search for forms with more bound waters by a learned potential (OrbMol-v2, with a cheap continuum), with single points by B3LYP-D4 in C-PCM water in PySCF (14 atoms): 29 s on 8 vCPUs (AMD EPYC).", "a search of outer waters by a learned potential (OrbMol-v2, with a cheap continuum), 8 runs (47 to 59 atoms): 520 to 1,831 s each on 32 vCPUs (AMD EPYC, Intel Xeon).", "relaxation with outer waters by B3LYP-D4 in C-PCM water, in PySCF, 8 runs (47 to 59 atoms): 436 to 1,497 s each on 16 vCPUs (AMD EPYC, Intel Xeon).", "vibrations with outer waters by B3LYP-D4 in C-PCM water, in PySCF, 15 runs (47 to 59 atoms): 1,013 to 4,333 s each on 32 vCPUs (AMD EPYC, Intel Xeon).", "def2-TZVPD single points in PySCF, in three functionals in SMD water, 6 runs (47 to 51 atoms): 666 to 1,669 s each on 16 vCPUs (AMD EPYC, Intel Xeon).", "vibrations by B3LYP-D4 in C-PCM water, in PySCF, 3 runs (15 to 23 atoms): 159 to 914 s each on 16 vCPUs (AMD EPYC).", "def2-TZVPD single points in PySCF, in four functionals in SMD water, and in ωB97M-V also in C-PCM and a vacuum, 4 runs (23 to 26 atoms): 732 to 979 s each on 8 vCPUs (AMD EPYC, Intel Xeon).", "def2-TZVPD single points in PySCF, in three functionals in SMD water, 2 runs (59 atoms): 2,026 to 2,263 s each on 32 vCPUs (AMD EPYC)."]}